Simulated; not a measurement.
{"formula": "BaHgS2", "space_group": "Pmc2_1", "property": "an insulator's gap by self-consistent GW, the same whatever the starting functional", "method": {"name": "QSGW, starting from the crystal as relaxed in r²SCAN+rVV10", "program": "VASP 6.6.1; our DFT code", "as_run": ["QSGW, by VASP on top of our DFT code's G₀W₀, on the structure that r²SCAN+rVV10 relaxed in our DFT code, without spin–orbit coupling or phonons. Starting from HSE06, the levels and orbitals are iterated in both G and the screening."], "by_quantity": ["band gap, least direct gap: QSGW"], "in_general": "Quasiparticle self-consistent GW iterates the levels and orbitals until they reproduce themselves, so it doesn't depend on the starting functional. Its screening lacks the attraction between electrons and holes and is too weak, so its gaps were 0.55 eV wider than measured ones on average over 154 crystals (Großmann and colleagues, 2025). Spin–orbit coupling and phonons, which both narrow gaps, are left out. Our DFT code calculates the first step and VASP the further cycles. Our own scripts extrapolate the first step in plane waves and k-points, add the cycles' change, corrected for their coarse mesh, and interpolate onto denser bands."}, "notes": ["QSGW, by VASP on top of our DFT code's G₀W₀, on the structure that r²SCAN+rVV10 relaxed in our DFT code, without spin–orbit coupling or phonons. Starting from HSE06, the levels and orbitals are iterated in both G and the screening."], "values": {"band_gap_by_QSGW_in_eV": 2.6, "least_direct_gap_by_QSGW_in_eV": 2.65}, "structure": {"cell": {"a": 4.218, "b": 14.363, "c": 7.337}, "sites": [["Ba", "2a", 0, 0.1015, 0], ["Ba", "2a", 0, 0.3911, 0.3221], ["Hg", "2b", 0.5, 0.142, 0.5035], ["Hg", "2b", 0.5, 0.3523, 0.8395], ["S", "2a", 0, 0.2234, 0.6155], ["S", "2b", 0.5, 0.0159, 0.2745], ["S", "2b", 0.5, 0.262, 0.1067], ["S", "2b", 0.5, 0.4688, 0.6142]], "relaxed_in": "r²SCAN+rVV10", "starting_structure": "a measured one from the Crystallography Open Database"}, "notes_on_the_results": {"notes": ["Band gap by QSGW: 2.60 eV, indirect, from a point near k = (0.1, 0, 0) to the zone-boundary point k = (0, 0.5, 0). At their nearest, the two edges' k-points lie 0.26 Å⁻¹ apart. The least direct gap is 2.65 eV, at the zone-boundary point k = (0, 0.5, 0). Here k is in the reciprocal axes of the conventional cell.", "Between the two edge states HSE06 gives a gap of 1.97 eV, one step of GW from it gives 2.43 and QSGW gives 2.60.", "Spin–orbit coupling changes r²SCAN's gap by under 0.02 eV, which isn't included."], "on_the_method": {"caveats": ["The numerical error is about ±0.17 eV, its largest part from the last cycles' scatter."], "uncertainty_of_the_calculation": {"band gap": "0.17 eV"}}}, "run_times": {"this_calculation": ["Our DFT code, G₀W₀@HSE06 quasiparticle energies with their ground state (16 atoms, 18 k-points, 1,093 bands, 100 eV screening cutoff): 1.9 min on 16 vCPUs (AMD EPYC).", "Our DFT code, G₀W₀@HSE06 quasiparticle energies with their ground state (16 atoms, 30 k-points, 1,093 bands, 100 eV screening cutoff): 6.2 min on 60 vCPUs (AMD EPYC).", "Our DFT code, G₀W₀@r²SCAN quasiparticle energies with their ground state, 2 runs (16 atoms, 2 k-points): 22 s (1,093 bands, 100 eV screening cutoff) and 35 s (1,170 bands, 105 eV screening cutoff) on 4 vCPUs (AMD EPYC).", "Our DFT code, G₀W₀@r²SCAN quasiparticle energies with their ground state (16 atoms, 2 k-points, 2,223 bands, 165 eV screening cutoff): 51 s on 16 vCPUs (AMD EPYC).", "Our DFT code, G₀W₀@r²SCAN quasiparticle energies with their ground state (16 atoms, 2 k-points, 4,316 bands, 260 eV screening cutoff): 81 s on 60 vCPUs (AMD EPYC).", "Our DFT code, r²SCAN+rVV10 single point with band energies, 2 runs (16 atoms, 24 k-points): 19 s (bands at 1 k-point) and 23 s (bands at 15 k-points) on 4 vCPUs.", "Our DFT code, r²SCAN single point, 2 runs (16 atoms): 15 s (24 k-points) and 32 s (84 k-points) on 4 vCPUs (AMD EPYC).", "Our DFT code, r²SCAN single point with band energies (16 atoms, 24 k-points, bands at 44 k-points): 10 s on 16 vCPUs (AMD EPYC).", "Our DFT code, r²SCAN single point with band energies, 3 runs (16 atoms, 24 k-points): from 18 s (bands at 8 k-points) to 18 s (bands at 2 k-points) on 4 vCPUs (AMD EPYC), summing to 54 s.", "Our DFT code, r²SCAN+SOC single point with band energies (16 atoms, 24 k-points, with a search for the band edges over many further k-points): 35 s on 16 vCPUs (AMD EPYC)."]}}